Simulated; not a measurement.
{"formula": "Sr2PdRhO6", "space_group": "C2/m", "property": "magnetic ordering temperature, exchange couplings and magnons", "method": {"name": "r²SCAN fit to collinear orders' energies, with a classical Monte Carlo", "program": "The DFT code and UppASD 6.0.2", "known_error": "On insulators in our tests, it came within a quarter of the measured ordering temperature for 8 of 17, and was mostly too high."}, "notes": ["The couplings are from the energies of collinear orders, with the relaxed crystal held. 18 runs were made, in cells of up to 40 atoms. The k-meshes have 36 to 90 points.", "The magnons are from linear spin-wave theory without anisotropy.", "The Curie–Weiss temperature is much rougher than an ordering temperature, and can have the wrong sign where couplings compete.", "A coupling's neighbours are the number of such pairs that an atom of its first site has, on average.", "With the same couplings, quantum spins S would have mean-field and Curie–Weiss temperatures (S + 1)/S times as large as these classical ones.", "The remaining notes are on the crystal's structure and ground state.", "r²SCAN can choose the wrong magnetic order, or give one to a crystal that really has none."], "caution": "Some of these results are doubtful; see the notes after them.", "structure": {"cell": {"a": 9.678, "b": 5.467, "c": 5.669, "beta": 124.97}, "sites": [["Sr", "4i", 0.2497, 0, 0.7454], ["Pd", "2a", 0, 0, 0], ["Rh", "2d", 0, 0.5, 0.5], ["O", "4i", 0.2509, 0, 0.1692], ["O", "8j", 0.0485, 0.2502, 0.306]], "relaxed_in": "r²SCAN", "starting_structure": "a calculated one from the Alexandria database"}, "values": {"neel_temperature_K": 50, "mean_field_temperature_K": 66, "curie_weiss_temperature_K": -73, "model_keeps_the_order": true, "magnon_bandwidth_meV": 36, "fastest_magnon_speed_km_per_s": 27, "slowest_magnon_speed_km_per_s": 15, "mean_spins_with_what_they_induce_μB": {"Rh": 1.0}, "chief_couplings": [{"pair": "Rh–Rh", "distance_Å": 5.47, "neighbours": 2, "spins": "opposed", "J_meV": -1.17}, {"pair": "Rh–Rh", "distance_Å": 5.56, "neighbours": 4, "spins": "half opposed", "J_meV": -0.47}, {"pair": "Rh–Rh", "distance_Å": 7.88, "neighbours": 4, "spins": "opposed", "J_meV": -3.1}, {"pair": "Rh–Rh", "distance_Å": 7.93, "neighbours": 2, "spins": "opposed", "J_meV": -1.14}]}, "ground_state": {"method": "r²SCAN", "program": "dft", "energy_above_hull_meV_per_atom": 39, "magnetic_order": "antiferromagnetic"}, "notes_on_the_results": {"notes": ["They are fitted to E = −Σ J e·e over pairs of unit vectors, so a positive J favours parallel spins. There are 6 couplings, out to 7.9 Å, which take in those of longer bonds. Of the couplings, 2 are too small to tell from none, and taken as none. The fit misses the energies by 0.44 meV per spin, where those energies span 18 meV per spin. So large a misfit could hide weak couplings that matter, so the results are rough.", "All of one atom's couplings add up to: Rh +17.0 meV. In such a sum each counts as positive where it favours this order. In the model, parallel spins lie 18 meV per spin above this order, with the structure held.", "In the model this order is stable against every small turn, so no spiral, canting or other order lies lower.", "The remaining notes are on the crystal's structure and ground state.", "Without a U, the gap in r²SCAN of a compound with moments on an open d shell can be several times too narrow.", "The ground state leaves out spin–orbit coupling, which is strong on Rh, and can change or remove the moments, and with them the order and any gap."]}, "run_times": {"this_property": ["r²SCAN single point, 18 runs (spin-polarised): from 7 s (20 atoms, 81 k-points) to 56 s (40 atoms, 48 k-points) on 16 vCPUs, summing to 5.4 min.", "UppASD, classical Heisenberg Monte Carlo temperature scan with the model's ground state and spin waves (2 spins and 12 couplings per cell, supercells of some thousands of spins): 26 s on 16 vCPUs (AMD EPYC).", "Together these used 94 vCPU-minutes."]}}